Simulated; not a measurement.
{"formula": "La2Co3Si5", "space_group": "Ibam", "property": "altermagnetism and spin splitting", "method": {"name": "r²SCAN", "program": "dft", "known_error": "Its classing of a given order agreed with a second analysis for all 137 antiferromagnets in our tests, so it is as sure as the calculated order and structure."}, "notes": ["The remaining notes are on the crystal's structure and ground state.", "r²SCAN puts the magnetic metals Cr, Fe and Co too low in energy beside many of their compounds, so one that has been made can seem unstable, most of all where that element is among its competing phases.", "r²SCAN can give a metal moments that are too large, or that the real one lacks, and can choose the wrong order."], "caution": "The crystal's structure or ground state is in some doubt; see the notes after the results.", "values": {"is_altermagnet": false, "largest_spin_moment_within_a_sphere_μB": 0.95}, "structure": {"cell": {"a": 9.73, "b": 11.524, "c": 5.756}, "sites": [["La", "8j", 0.2411, 0.3703, 0], ["Co", "4a", 0, 0, 0.25], ["Co", "8j", 0.114, 0.6336, 0], ["Si", "4b", 0.5, 0, 0.25], ["Si", "8g", 0, 0.2432, 0.25], ["Si", "8j", 0.1427, 0.1069, 0]], "relaxed_in": "r²SCAN", "starting_structure": "a calculated one from the Alexandria database"}, "ground_state": {"method": "r²SCAN", "program": "dft", "energy_above_hull_meV_per_atom": 40, "magnetic_order": "antiferromagnetic", "kind_of_order_is_decided_in_this_method": false}, "notes_on_the_results": {"notes": ["In the calculated order, spins are parallel out to 5.76 Å, and opposed in half of the Co1–Co1 pairs at 7.54 Å and in half at 8.07 Å. That leaves out the Co atoms with smaller moments. An element's sites are numbered as they come in the structure. The real crystal's pattern can be another.", "It isn't an altermagnet, since a translation takes one spin's atoms to the other's, which makes the two spins' bands the same at every k-point. None of the orders that were searched is one.", "The remaining notes are on the crystal's structure and ground state.", "The magnetic order is undecided, since the lowest states are too close to rank with confidence."]}}